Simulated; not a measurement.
{"formula": "C4H8MnN2O6", "space_group": "C2/c", "property": "electric field gradients and quadrupole couplings", "method": {"name": "r²SCAN+U+rVV10 (U = 1.7 eV on Mn)", "program": "dft", "known_error": "In our tests on 74 crystals, none a known magnet or with a U, 83 quadrupole couplings lay typically 10% from the measured ones, but small ones can be far off, and in four salts with nearly degenerate d orbitals Fe's Mössbauer splittings were mostly 1.6 to 3 times too large."}, "notes": ["The gradients are for atoms at rest. Vzz is the tensor's principal value of largest size. A coupling is the size of eQVzz/h, for the isotope's tabulated quadrupole moment Q (Stone, IAEA, INDC(NDS)-0833, 2021). A site's number counts its element's sites in the structure's order.", "The gradients are those of the magnetic state, whose order, uneven filling of the orbitals or slight distortion can give a site a gradient or an asymmetry that the structure's symmetry forbids. Where it makes a site's atoms differ, the largest is given. An NQR line leaves out the hyperfine field of that order, which would split it.", "Our tests had no ²H, and no ¹⁴N in a molecule. Where water or a CH₃, NH₃ or NH₄ group turns, a measured coupling is an average, and can be far smaller.", "The remaining notes are on the crystal's structure and ground state.", "In our tests on oxides of divalent Mn or Ni, the gap in r²SCAN with a U was mostly too narrow, by up to 1.8 eV.", "r²SCAN+U+rVV10 can choose the wrong magnetic order, or give one to a crystal that really has none."], "caution": "The crystal's structure or ground state is in some doubt; see the notes after the results.", "values": {"sites": {"N": {"Vzz_1e21_V_per_m2": -5.03, "asymmetry": 0.54, "isotope": "14N", "quadrupole_coupling_size_MHz": 2.49, "highest_NQR_line_MHz": 2.2}, "H1": {"Vzz_1e21_V_per_m2": 2.72, "asymmetry": 0.04, "isotope": "2H", "quadrupole_coupling_size_MHz": 0.188, "highest_NQR_line_MHz": 0.143}, "H2": {"Vzz_1e21_V_per_m2": 2.54, "asymmetry": 0.06, "isotope": "2H", "quadrupole_coupling_size_MHz": 0.175, "highest_NQR_line_MHz": 0.134}, "H3": {"Vzz_1e21_V_per_m2": 2.93, "asymmetry": 0.19, "isotope": "2H", "quadrupole_coupling_size_MHz": 0.202, "highest_NQR_line_MHz": 0.161}, "H4": {"Vzz_1e21_V_per_m2": 2.84, "asymmetry": 0.18, "isotope": "2H", "quadrupole_coupling_size_MHz": 0.197, "highest_NQR_line_MHz": 0.156}, "H5": {"Vzz_1e21_V_per_m2": 2.56, "asymmetry": 0.04, "isotope": "2H", "quadrupole_coupling_size_MHz": 0.177, "highest_NQR_line_MHz": 0.135}, "Mn": {"Vzz_1e21_V_per_m2": 0.85, "asymmetry": 0.43, "Vzz_axis": "at 69° to its shortest bond (to O)", "isotope": "55Mn", "quadrupole_coupling_size_MHz": 6.82, "highest_NQR_line_MHz": 1.98}, "C1": {"Vzz_1e21_V_per_m2": 4.1, "asymmetry": 0.51}, "C2": {"Vzz_1e21_V_per_m2": 4.27, "asymmetry": 0.46}, "C3": {"Vzz_1e21_V_per_m2": 4.16, "asymmetry": 0.42}, "O1": {"Vzz_1e21_V_per_m2": -11.2, "asymmetry": 0.65, "isotope": "17O", "quadrupole_coupling_size_MHz": 6.96, "highest_NQR_line_MHz": 1.95}, "O2": {"Vzz_1e21_V_per_m2": -12.4, "asymmetry": 0.48, "isotope": "17O", "quadrupole_coupling_size_MHz": 7.71, "highest_NQR_line_MHz": 2.22}, "O3": {"Vzz_1e21_V_per_m2": -11.0, "asymmetry": 0.69, "isotope": "17O", "quadrupole_coupling_size_MHz": 6.84, "highest_NQR_line_MHz": 1.9}}}, "structure": {"cell": {"a": 12.72, "b": 8.755, "c": 8.089, "beta": 115}, "sites": [["N", "8f", 0.0704, 0.2085, 0.3978], ["H", "4e", 0, 0.4031, 0.25], ["H", "4e", 0, 0.6897, 0.25], ["H", "8f", 0.076, 0.0917, 0.3972], ["H", "8f", 0.1215, 0.2693, 0.512], ["H", "8f", 0.2476, 0.0671, 0.6738], ["Mn", "4c", 0.25, 0.25, 0], ["C", "4e", 0, 0.279, 0.25], ["C", "4e", 0, 0.8156, 0.25], ["C", "8f", 0.2092, 0.4928, 0.7062], ["O", "8f", 0.09, 0.1176, 0.86], ["O", "8f", 0.1639, 0.4461, 0.0517], ["O", "8f", 0.2078, 0.3513, 0.7343]], "relaxed_in": "r²SCAN+U+rVV10 (U = 1.7 eV on Mn)", "starting_structure": "a measured one from the Crystallography Open Database"}, "ground_state": {"method": "r²SCAN+U+rVV10", "program": "dft", "energy_above_hull_meV_per_atom": 125, "magnetic_order": "antiferromagnetic"}, "notes_on_the_results": {"notes": ["By Löwdin's projections, Mn's d orbitals hold 5.19 electrons, and dxy + dx²−y² − (dxz + dyz)/2 − dz² is 0.00, with z along the axis of Vzz. These counts move charge from anions to cations, so they compare only between sites with like neighbours, and to about 0.03 electron. A positive imbalance makes Vzz more positive, but uneven p orbitals, which aren't counted, often outweigh it.", "The remaining notes are on the crystal's structure and ground state.", "Its volume ends 6% smaller than in the measured structure from which it began.", "In rougher runs, whose k-points may differ, another magnetic order has nearly the lowest one's energy, and a gap in r²SCAN+U+rVV10 that is about 0.3 eV narrower."]}, "run_times": {"this_property": ["r²SCAN+U+rVV10 single point with electric field gradients (42 atoms, 105 k-points, spin-polarised): 64 s on 16 vCPUs (AMD EPYC).", "r²SCAN+U+rVV10 single point (42 atoms, 105 k-points, spin-polarised): 79 s on 16 vCPUs (AMD EPYC).", "Together these used 38 vCPU-minutes."]}}